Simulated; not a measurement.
{"formula": "RhGaSn", "space_group": "F-43m", "property": "Mössbauer parameters", "of": {"nucleus": "119Sn"}, "method": {"name": "r²SCAN", "program": "dft", "known_error": "In our tests its isomer shifts missed 27 measured ones by 0.12 mm/s on average, and its splittings were typically a quarter off, and too large for tin(II)."}, "notes": ["The parameters are for atoms at rest. Velocities are for the γ ray of 23.87 keV.", "The isomer shift is against CaSnO₃ or SnO₂, from the density at the nucleus by a straight line that is fitted to the measured shifts of 27 sites. How well it ranks similar crystals hasn't been tested.", "The values leave out spin–orbit coupling.", "The remaining notes are on the crystal's structure and ground state.", "r²SCAN puts grey tin, the reference for Sn, about 0.1 eV per atom too far below white tin, the metal (against the real difference in Mehl et al., arXiv:2010.07168). So a metal's formation energy can be about 0.1 eV too high for each Sn atom, as our fit to measured intermetallics also finds, with a wide scatter. That changes its energy above the hull only where elemental Sn is a competing phase."], "structure": {"cell": {"a": 6.104}, "sites": [["Rh", "4a", 0, 0, 0], ["Ga", "4c", 0.25, 0.25, 0.25], ["Sn", "4d", 0.75, 0.75, 0.75]], "relaxed_in": "r²SCAN", "starting_structure": "a calculated one from the Open Quantum Materials Database"}, "values": {"sites": {"Sn": {"isomer_shift_mm_per_s": 1.68, "quadrupole_splitting_mm_per_s": 0}}}, "ground_state": {"method": "r²SCAN", "program": "dft", "energy_above_hull_meV_per_atom": 86, "magnetic_order": "none"}, "notes_on_the_results": {"notes": ["By Löwdin's projections, Sn's valence shell holds 1.25 s and 2.42 p electrons. These counts move charge from anions to cations, so they compare only between sites with like neighbours, and to about 0.03 electron. In a few test crystals an s electron was worth about +3.6 mm/s of shift, and a p electron −0.4."]}, "run_times": {"this_property": ["r²SCAN single point with electric field gradients, 2 runs (3 atoms): 13 s (19×19×19 k-mesh) and 25 s (26×26×26 k-mesh) on 4 vCPUs (Intel Xeon).", "r²SCAN single point (3 atoms, 16×16×16 k-mesh): 17 s on 4 vCPUs (Intel Xeon).", "Together these used 3.7 vCPU-minutes."]}}